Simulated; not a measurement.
{"formula": "CuH", "space_group": "P6_3mc", "property": "the elastic constants, and the bulk, shear and Young's moduli", "method": {"name": "small strains, starting from the crystal as relaxed in rVV10", "program": "VASP 6.6.1", "run_in": "rVV10", "as_run": ["VASP strained the relaxed crystal, in rVV10."], "in_general": "The cell is strained slightly along each independent direction, its atoms are relaxed, and the elastic constants are read from the stresses, in the ground state's own method and magnetic order. The moduli are Hill's means for a dense polycrystal at 0 K. They say how a perfect crystal gives at first, and nothing of when it yields or breaks. Our DFT code, VASP or ABINIT gives the forces and stresses, and our own scripts fit the constants to them. Outside our DFT code they also relax the atoms, and they correct VASP's stress for its cutoff."}, "notes": ["VASP strained the relaxed crystal, in rVV10."], "values": {"bulk_modulus_in_GPa": 104, "shear_modulus_in_GPa": 30, "Young's_modulus_in_GPa": 82}, "structure": {"cell": {"a": 2.878, "c": 4.64}, "sites": [["Cu", "2b", "1/3", "2/3", 0], ["H", "2b", "1/3", "2/3", 0.3784]], "relaxed_in": "rVV10", "starting_structure": "a measured one from the Crystallography Open Database"}, "notes_on_the_results": {"notes": ["Elastic constants in GPa (atoms relaxed under strains of about 1%, x along a and y in the plane of a and b): C₁₁ = 144, C₁₂ = 83.5, C₁₃ = 83.7, C₃₃ = 143, C₄₄ = 29.7.", "A polycrystal, by Hill's mean: bulk modulus 104 GPa, shear modulus 29.8 GPa, Young's modulus 81.6 GPa, Poisson's ratio 0.37."]}, "run_times": {"this_calculation": ["The learned potential PET-OMat, finite-difference Hessian to precondition DFT's relaxation, 4 runs (4 atoms): 9 to 10 s each on 4 vCPUs (AMD EPYC), summing to 39 s.", "VASP, rVV10 relaxation in a fixed cell for the elastic constants, 4 runs (4 atoms, 1,764 k-points): from 41 s (2 steps) to 2.6 min (4 steps) on 16 vCPUs (Intel Xeon), summing to 6.8 min.", "Together these used 1.9 vCPU-hours."]}}